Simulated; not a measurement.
{"material": "amorphous SiO₂/largely crystalline HfO₂ with an oxide layer of Sn, at 3.6×10¹⁴ cations/cm²", "family": "thinner and thicker dipole layers between amorphous silica and largely crystalline hafnia", "design": {"dopant": "Sn", "codopant": null, "share": 50, "cations": 4}, "added_cations_1e14_per_cm2": {"Sn": 3.63}, "method": "Learned potentials made this structure. NEP89 quenched the two films, and PET-MAD relaxed them, and then, with every mass set to 25 u, melted the middle of the stack at 5000 K, held it at 3200 K for 4.5 ps, cooled it to 1400 K in 9 ps and then to 100 K, and relaxed it. r²SCAN at 500 eV (PAW, Γ point, dipole correction) then relaxed it for up to 12 steps, towards 0.12 eV/Å. Atoms tagged 0 stayed where the potentials put them, and those tagged 2 moved as one body. The undoped stacks' and crystalline oxides' values were calculated beforehand in the DFT code, with the same PAW files. A threshold shift is the vacuum step of a blank, which is the same stack with a layer of HfO₂, less this stack's. The blank's layer has as many cations as this one. What HSE06 adds to the blank is taken from a blank with eight. No cell was tested for whether bonds still join the silica to the hafnia.", "check_against_measurements": "At this dose the method failed its check. With La, Al and Y, mean shifts from the blank were 0.165 V off, where predicting no shift gives 0.166, though the three came out in the measured order. From the stack with no layer, which wasn't the check's zero, they were 0.05 V off. The measured values were interpolated or scaled from other doses, and the other elements and quantities are unchecked at this one. No measured shift was compared for Sn.", "limits": "There is no silicon channel, gate metal or fixed charge, and the layer was put at the interface by hand. The potentials have no explicit long-range electrostatics. PET-MAD's energies favour large dipoles more than r²SCAN's do, so it probably exaggerates differences between layers. The slab's free faces can set its gap. The melt's height is fixed by an assumed volume for each oxide, which the added thickness mostly repeats.", "note": "This is one small glass. Its step scatters from glass to glass by 0.6 to 1.2 V, depending on the layer, so only the mean of many is a prediction. A state's shares are as the DFT code divides it among the atoms, and another division would give other shares.", "zero_of_the_shifts": "The blank only adds HfO₂ to HfO₂, which should shift nothing, yet its vacuum step lies 0.21 ± 0.05 V from that of the stack with no layer, for an unknown cause. So the zero of these shifts is unsure by about that much, and those from the blank were mostly more negative than the measured ones. This layer's mean shift is negative from the blank and positive from the stack with no layer, so the calculation doesn't show which way it moves a threshold.", "threshold_shift_of_all_cells_V": {"mean": -0.082, "standard_error": 0.066, "cells": 118, "mean_from_the_stack_with_no_layer": 0.111}, "r2SCAN": {"vacuum_step_hafnia_less_silica_eV": -0.936, "slab_gap_eV": 3.202, "highest_filled_state_shares": {"Si": 0.0, "O": 0.95, "Hf": 0.05, "Sn": 0.0}, "lowest_empty_state_shares": {"Si": 0.04, "O": 0.58, "Hf": 0.08, "Sn": 0.31}, "threshold_shift_V": -0.385, "largest_force_left_eV_per_angstrom": 0.102, "dopants": {"Sn": {"effective_coordination_number": 5.1, "oxygen_bond_angstrom": 2.013, "share_of_its_oxygens_on_Si": 0.5, "share_of_its_oxygens_on_Hf": 0.56}}, "Si_O_Si_bridges": 37, "oxygens_on_one_Si": 22, "O_O_bonds": 0}, "structure_from_the_learned_potentials": {"cell_angstrom": [10.5, 10.5, 28.0], "elements": "Si Si O O O O Si Si O Si Si Si O O Si O O O O O Si Si Si O Si Si O O Si Si O Si O O O O O Si Si O O O O O O O O O O O Si O Si O O O Si O O O Si O O O O O O O O Si Si O O O O O Hf Hf Hf O O O Hf O O O O O Hf O Hf O Hf O O O O Hf O O Hf O Hf Hf Hf O O Hf Hf O Hf O O O O O Hf O O O O O Hf Hf Hf O Hf O Hf O O O O O O Hf O O O O O Hf O Hf O Sn Sn Sn O O O O O Sn O O", "tags": "111011101000100000101010100111110001000011100110010010100101111001100101112111111212122221212121122212221112112222121112212121122211112222221121111111111111", "positions_angstrom": [[3.832, 0.257, 12.438], [8.165, 0.991, 9.237], [2.258, 5.87, 9.68], [2.651, 1.291, 7.277], [0.261, 4.459, 12.726], [0.129, 9.643, 12.026], [1.103, 7.397, 15.311], [8.625, 1.405, 6.168], [3.263, 3.921, 13.954], [2.862, 2.906, 7.208], [1.826, 6.92, 8.56], [10.411, 3.842, 6.118], [9.519, 6.405, 11.219], [6.499, 3.457, 7.441], [7.624, 4.631, 7.485], [4.256, 3.054, 6.286], [7.015, 5.874, 6.661], [8.949, 10.359, 5.745], [2.899, 3.823, 11.245], [7.37, 8.236, 5.619], [0.187, 0.378, 11.019], [3.783, 0.12, 7.315], [2.211, 4.279, 9.885], [3.461, 9.398, 6.283], [1.682, 0.708, 14.546], [7.291, 8.768, 8.826], [8.755, 1.414, 7.811], [5.935, 4.099, 10.889], [10.111, 4.883, 11.313], [7.386, 3.872, 10.258], [0.168, 1.797, 11.809], [8.151, 7.317, 11.558], [2.096, 7.242, 5.414], [6.136, 8.044, 7.935], [7.091, 1.838, 5.681], [4.766, 9.909, 13.513], [9.135, 4.276, 7.031], [0.604, 6.722, 5.902], [6.324, 7.329, 6.472], [3.176, 3.6, 8.666], [4.789, 1.583, 12.242], [7.918, 1.024, 17.544], [7.5, 2.305, 9.886], [7.843, 4.937, 9.049], [9.776, 2.42, 5.536], [7.562, 7.904, 10.161], [1.732, 8.335, 9.411], [1.421, 3.504, 6.701], [3.222, 7.095, 7.737], [8.655, 3.967, 11.397], [3.409, 7.758, 6.259], [8.639, 8.682, 7.866], [6.487, 6.075, 13.748], [4.869, 7.239, 5.75], [3.479, 9.711, 11.252], [10.0, 7.893, 5.637], [8.78, 8.806, 6.218], [1.488, 0.331, 10.037], [7.026, 10.352, 9.073], [5.778, 2.136, 15.078], [7.725, 2.535, 18.155], [6.599, 7.6, 17.019], [0.537, 4.219, 10.116], [5.224, 0.85, 7.09], [3.758, 9.966, 8.776], [7.062, 6.296, 12.247], [2.461, 0.736, 13.125], [0.204, 5.249, 5.281], [0.657, 6.54, 7.519], [2.593, 9.655, 9.865], [5.748, 2.313, 6.569], [9.339, 0.379, 10.117], [2.467, 10.066, 15.426], [5.614, 9.973, 15.94], [7.92, 2.457, 22.714], [6.238, 9.321, 18.956], [7.478, 5.767, 16.826], [4.838, 4.443, 18.603], [5.153, 7.578, 18.574], [0.995, 9.42, 19.075], [1.962, 2.154, 15.278], [2.67, 5.961, 22.707], [10.41, 7.597, 18.549], [10.362, 2.46, 22.656], [0.785, 5.831, 15.286], [7.922, 5.955, 22.709], [2.663, 9.46, 22.711], [10.316, 7.712, 20.7], [9.066, 7.708, 22.286], [9.175, 6.154, 17.872], [6.48, 9.456, 21.186], [1.076, 2.642, 19.101], [9.067, 0.706, 22.288], [0.866, 5.886, 19.091], [7.593, 4.203, 20.897], [10.431, 8.159, 14.578], [9.028, 9.197, 18.18], [3.814, 0.708, 22.287], [5.066, 0.707, 20.702], [7.595, 0.704, 20.9], [6.406, 0.48, 14.307], [5.066, 7.706, 20.7], [3.814, 7.709, 22.284], [3.816, 4.209, 22.288], [9.845, 0.523, 18.653], [3.866, 8.438, 17.201], [3.22, 0.825, 17.928], [1.23, 5.961, 21.18], [7.202, 9.574, 17.153], [3.628, 3.511, 17.15], [6.48, 5.955, 21.185], [7.594, 7.708, 20.898], [5.066, 4.207, 20.703], [10.317, 0.708, 20.701], [8.221, 3.853, 17.328], [10.363, 5.96, 22.654], [0.98, 4.032, 14.673], [5.426, 7.18, 14.283], [1.052, 7.936, 16.902], [2.344, 7.712, 20.892], [2.345, 0.711, 20.895], [0.624, 0.685, 17.205], [6.479, 2.454, 21.187], [9.278, 2.514, 12.934], [1.227, 9.461, 21.181], [9.718, 3.189, 14.672], [2.279, 9.722, 17.454], [10.358, 9.461, 22.656], [1.231, 2.46, 21.183], [2.669, 2.46, 22.712], [9.06, 2.458, 19.11], [7.964, 1.062, 13.116], [5.677, 4.813, 16.683], [2.612, 7.554, 14.748], [5.105, 9.456, 22.654], [9.067, 4.205, 22.284], [5.111, 2.456, 22.66], [5.112, 5.96, 22.66], [7.915, 9.457, 22.719], [2.345, 4.21, 20.897], [0.728, 3.802, 16.862], [10.19, 4.253, 18.508], [10.317, 4.206, 20.698], [4.265, 8.556, 15.1], [8.199, 8.503, 12.626], [2.014, 2.292, 17.368], [4.658, 3.708, 15.373], [9.461, 9.582, 13.683], [6.382, 5.863, 18.961], [7.988, 9.884, 15.143], [6.321, 2.77, 18.905], [0.088, 0.618, 14.346], [3.82, 6.062, 18.733], [4.54, 3.593, 12.235], [5.715, 4.576, 13.663], [7.64, 5.877, 14.873]]}, "structure_after_r2SCAN": {"cell_angstrom": [10.5, 10.5, 28.0], "elements": "Si Si O O O O Si Si O Si Si Si O O Si O O O O O Si Si Si O Si Si O O Si Si O Si O O O O O Si Si O O O O O O O O O O O Si O Si O O O Si O O O Si O O O O O O O O Si Si O O O O O Hf Hf Hf O O O Hf O O O O O Hf O Hf O Hf O O O O Hf O O Hf O Hf Hf Hf O O Hf Hf O Hf O O O O O Hf O O O O O Hf Hf Hf O Hf O Hf O O O O O O Hf O O O O O Hf O Hf O Sn Sn Sn O O O O O Sn O O", "tags": "111011101000100000101010100111110001000011100110010010100101111001100101112111111212122221212121122212221112112222121112212121122211112222221121111111111111", "positions_angstrom": [[4.041, 0.052, 12.302], [8.192, 0.971, 9.238], [2.247, 5.865, 9.68], [2.651, 1.291, 7.277], [0.274, 4.358, 12.706], [0.217, 9.498, 11.892], [1.382, 7.09, 15.127], [8.625, 1.405, 6.168], [3.489, 3.65, 13.874], [2.862, 2.906, 7.208], [1.826, 6.92, 8.56], [10.411, 3.842, 6.118], [9.625, 6.366, 11.14], [6.499, 3.457, 7.441], [7.624, 4.631, 7.485], [4.256, 3.054, 6.286], [7.015, 5.874, 6.661], [8.949, 10.359, 5.745], [2.941, 3.829, 11.24], [7.37, 8.236, 5.619], [0.244, 0.314, 10.996], [3.783, 0.12, 7.315], [2.236, 4.271, 9.882], [3.461, 9.398, 6.283], [2.006, 0.388, 14.491], [7.291, 8.768, 8.826], [8.755, 1.414, 7.811], [5.933, 4.06, 10.788], [10.167, 4.833, 11.292], [7.414, 3.854, 10.228], [0.235, 1.677, 11.88], [8.244, 7.244, 11.494], [2.096, 7.242, 5.414], [6.136, 8.044, 7.935], [7.091, 1.838, 5.681], [5.036, 9.712, 13.339], [9.135, 4.276, 7.031], [0.604, 6.722, 5.902], [6.324, 7.329, 6.472], [3.176, 3.6, 8.666], [4.873, 1.412, 11.941], [8.26, 0.692, 17.421], [7.535, 2.28, 9.894], [7.843, 4.937, 9.049], [9.776, 2.42, 5.536], [7.606, 7.901, 10.149], [1.702, 8.336, 9.376], [1.421, 3.504, 6.701], [3.222, 7.095, 7.737], [8.693, 3.95, 11.34], [3.409, 7.758, 6.259], [8.639, 8.682, 7.866], [6.708, 5.803, 13.626], [4.869, 7.239, 5.75], [3.572, 9.48, 11.184], [10.0, 7.893, 5.637], [8.78, 8.806, 6.218], [1.578, 0.322, 10.063], [7.026, 10.352, 9.073], [6.007, 1.818, 14.877], [8.089, 2.208, 18.013], [6.974, 7.269, 16.881], [0.578, 4.142, 10.097], [5.224, 0.85, 7.09], [3.758, 9.966, 8.776], [7.199, 6.143, 12.121], [2.691, 0.509, 13.04], [0.204, 5.249, 5.281], [0.657, 6.54, 7.519], [2.62, 9.596, 9.857], [5.748, 2.313, 6.569], [9.405, 0.376, 10.08], [2.903, 9.813, 15.344], [5.936, 9.646, 15.813], [8.287, 2.114, 22.559], [6.573, 8.978, 18.813], [7.821, 5.435, 16.663], [5.195, 4.096, 18.464], [5.516, 7.229, 18.419], [1.358, 9.058, 18.934], [2.269, 1.849, 15.188], [3.037, 5.618, 22.552], [10.754, 7.27, 18.381], [10.729, 2.117, 22.502], [1.186, 5.504, 15.216], [8.289, 5.612, 22.554], [3.03, 9.118, 22.556], [10.683, 7.369, 20.545], [9.434, 7.366, 22.131], [9.534, 5.829, 17.684], [6.847, 9.114, 21.031], [1.448, 2.357, 18.961], [9.434, 0.363, 22.134], [1.214, 5.566, 18.929], [7.96, 3.86, 20.742], [10.648, 7.681, 14.315], [9.362, 8.86, 18.058], [4.181, 0.365, 22.132], [5.433, 0.364, 20.547], [7.962, 0.361, 20.746], [6.713, 0.156, 14.188], [5.434, 7.363, 20.545], [4.181, 7.366, 22.129], [4.183, 3.866, 22.133], [10.177, 0.185, 18.519], [4.195, 8.086, 17.059], [3.562, 0.506, 17.851], [1.597, 5.618, 21.026], [7.54, 9.249, 17.023], [3.982, 3.174, 17.014], [6.847, 5.612, 21.03], [7.961, 7.365, 20.744], [5.433, 3.864, 20.548], [10.684, 0.365, 20.546], [8.565, 3.528, 17.188], [10.73, 5.618, 22.499], [1.245, 3.708, 14.578], [5.682, 6.901, 14.211], [1.318, 7.704, 16.689], [2.711, 7.369, 20.737], [2.712, 0.368, 20.74], [0.987, 0.357, 17.119], [6.846, 2.111, 21.032], [9.308, 2.489, 12.862], [1.594, 9.118, 21.026], [10.006, 2.813, 14.602], [2.645, 9.402, 17.353], [10.725, 9.118, 22.501], [1.598, 2.117, 21.028], [3.036, 2.118, 22.557], [9.421, 2.128, 18.968], [8.17, 0.91, 13.033], [6.016, 4.482, 16.528], [2.868, 7.34, 14.539], [5.472, 9.114, 22.499], [9.434, 3.862, 22.129], [5.478, 2.114, 22.505], [5.48, 5.618, 22.505], [8.282, 9.114, 22.564], [2.712, 3.867, 20.742], [1.06, 3.473, 16.727], [10.536, 3.944, 18.367], [10.684, 3.863, 20.543], [4.526, 8.31, 14.962], [8.299, 8.377, 12.621], [2.366, 1.966, 17.249], [4.954, 3.413, 15.229], [9.758, 9.274, 13.629], [6.747, 5.514, 18.787], [8.324, 9.624, 15.061], [6.688, 2.44, 18.765], [0.451, 0.121, 14.434], [4.189, 5.716, 18.596], [4.616, 3.398, 12.108], [5.929, 4.314, 13.524], [7.909, 5.538, 14.688]]}, "run_times": ["melt and quench of 2 cells with the learned potential PET-MAD, 64 runs (156 atoms): 2,024 to 5,084 s each on 4 vCPUs (AMD EPYC, Intel Xeon).", "r²SCAN relaxation, 128 runs (156 atoms): 91 to 918 s each on 16 vCPUs (AMD EPYC, Intel Xeon).", "HSE06 single point, 4 runs (156 atoms): 401 to 711 s each on 16 vCPUs (AMD EPYC, Intel Xeon)."]}